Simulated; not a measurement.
{"formula": "Lu3Ga5O12", "space_group": "Ia-3d", "property": "point defect", "of": {"defect": "Si on Ga's site", "site": ["Ga", "24d", 0.375, 0, 0.25]}, "method": {"name": "HSE06 supercell at one k-point, with the atoms held where r²SCAN left them after a search in PBEsol, and corrected for its size", "program": "VASP 6.6.1, with our DFT code for the band gap and the permittivities, and pydefect 0.10.1 for the correction"}, "notes": ["Charges from +1 to −1 were calculated, in a supercell of 80 atoms whose images lie 10.5 Å apart. There, at one mean-value k-point, away from Γ, VASP relaxed twelve defect structures with PBEsol, and then, with r²SCAN, the best at each charge that the defect held. A relaxation stops, often at its first step in the second functional, once it is predicted to gain under 4 meV more in the first or 8 meV in the second, and that gain is counted. One that runs out of steps may have up to 50 meV left. The size correction (after Kumagai and Oba) uses a static permittivity of 13.2. Of two sites it is on the one that is lowest at a charge of +1, by 0.80 eV in PBEsol. Its other charges were started only there, and on another site its levels may differ.", "Only the nearest neighbours are listed, so longer bonds may be left out.", "The remaining notes are on the crystal's structure and ground state.", "The gap in r²SCAN is typically 20 to 30% too narrow, by our tests."], "caution": "Some of these results are doubtful; see the notes after them.", "values": {"host_band_gap_eV": 5.2, "stable_charges": [1, 0], "transition_levels": [{"charges": "+1/0", "above_valence_band_eV": 5.18, "below_conduction_band_eV": 0.03, "kind": "shallow donor"}]}, "structure": {"cell": {"a": 12.172}, "sites": [["Lu", "24c", 0.125, 0, 0.25], ["Ga", "16a", 0, 0, 0], ["Ga", "24d", 0.375, 0, 0.25], ["O", "96h", 0.0266, 0.0569, 0.6505]], "relaxed_in": "r²SCAN", "starting_structure": "a calculated one from the Materials Project"}, "ground_state": {"method": "r²SCAN", "program": "our DFT code", "energy_above_hull_meV_per_atom": 0, "magnetic_order": "none"}, "notes_on_the_results": {"notes": ["VASP then ran HSE06 on two of the defect's structures and on the perfect cell, with the atoms held. Those are the states that were stable in r²SCAN or might become so, and the hybrid hasn't tested any other charge. The valence-band top is the perfect cell's highest level, moved by r²SCAN's step from its k-point to the true top, and the gap of 5.2 eV is HSE06's by our DFT code.", "As the Fermi level rises through the gap, the defect's charge goes from +1 to 0. (+1/0) is shallow: no deeper state of its electron was found, and a hydrogen-like model with a calculated band mass of 0.32 free-electron masses binds it by roughly 0.025 eV. No negative state was found to be stable in the gap.", "Counting from the valence-band top, the study from r²SCAN's energies, in the same gap, has (+1/0) shallow, about 0.025 eV from the conduction-band bottom by a hydrogen-like model.", "At a charge of +1, it has 4 O at 1.64 Å, where Ga had 4 O at 1.84 Å.", "In HSE06 some of the charge is in a band at a charge of 0, so that state is left out.", "These further numbers aren't settled. A state at a charge of 0 isn't counted, since some of the charge is in a band. If it is counted, then by HSE06's own states, at +1 and 0, (+1/0) lies 0.33 eV inside the conduction band. The energy of so spread an electron depends on the cell. At its one k-point, the perfect crystal's lowest empty level lies 0.60 eV above the conduction-band bottom, and the electron gains up to 0.15 eV by exchange with itself.", "A shallow level's depth isn't the hybrid's own, since the model takes its mass and permittivity from the study in r²SCAN. HSE06 often makes so wide a gap too narrow, by a few tenths of an eV or, in the widest, by over 2 eV, so levels may lie further from one edge or both than is given, and one just inside the true gap may be missed."], "on_the_method": {"known_error": "Twenty donors' levels were 0.13 eV from measured ones on average, but the eight deeper than 0.1 eV were 0.3 off and the worst 1.2."}}, "run_times": {"this_property": ["Our DFT code, r²SCAN single point (80 atoms, 3×3×3 k-mesh): 17 s on 16 vCPUs (AMD EPYC).", "Our DFT code, HSE06 single point (80 atoms, 2×2×2 k-mesh): 3.9 min on 32 vCPUs (AMD EPYC).", "Our DFT code, r²SCAN single point with band energies (80 atoms, 3×3×3 k-mesh, bands at 4 k-points): 20 s on 16 vCPUs (AMD EPYC).", "Our DFT code, r²SCAN DFPT Γ-point phonons, permittivity and Born charges with their ground state (80 atoms, 3×3×3 k-mesh, further k-points of its own for the field's response): 8.7 min on 16 vCPUs (AMD EPYC).", "pydefect, finite-size charge corrections, 13 runs: 2 to 3 s each on 4 vCPUs, summing to 28 s.", "Its runs, timed or not, include those on the perfect crystal, and the semilocal search for the defect's structures."]}}